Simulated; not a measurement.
{"formula": "BaGaAlO4", "space_group": "C2", "property": "band gap under pressure", "method": {"name": "r²SCAN, from cells of slightly less and more volume with the shape and atoms relaxed, at 0 K", "program": "dft", "known_error": "In our tests of r²SCAN on nine mostly stiff crystals without moments, the gap's dE/d ln V was on average 1.0 eV from the measured one and its dE/dP 7 meV per GPa, though a soft crystal's error per GPa can be many times that."}, "notes": ["The remaining notes are on the crystal's structure and ground state.", "The gap in r²SCAN is typically 20 to 30% too narrow, by our tests."], "caution": "The crystal's structure or ground state is in some doubt; see the notes after the results.", "values": {"gap_slope_with_pressure_meV_per_GPa": 50.0, "gap_slope_with_log_volume_eV": -3.89, "least_direct_gap_slope_with_log_volume_eV": -3.89, "hydrostatic_bulk_modulus_GPa": 77.8}, "structure": {"cell": {"a": 9.174, "b": 5.258, "c": 8.92, "beta": 91.87}, "sites": [["Ba", "4c", 0.008, 0, 0.2401], ["Ga", "4c", 0.1655, 0.4706, 0.5552], ["Al", "4c", 0.1669, 0.5218, 0.9451], ["O", "2a", 0, 0.6474, 0], ["O", "2b", 0, 0.2889, 0.5], ["O", "4c", 0.1657, 0.5812, 0.7508], ["O", "4c", 0.1794, 0.7488, 0.4356], ["O", "4c", 0.1829, 0.1938, 0.9804]], "relaxed_in": "r²SCAN", "starting_structure": "a calculated one from the Materials Project"}, "ground_state": {"method": "r²SCAN", "program": "dft", "energy_above_hull_meV_per_atom": 14, "band_gap_eV": 4.3, "magnetic_order": "none"}, "notes_on_the_results": {"notes": ["With 2% less and more volume (steps of 0.02 in ln V), and the shape and atoms relaxed, the pressure changes by +1.60 and −1.51 GPa, which is a bulk modulus of 77.8 GPa. Each 1% of volume changes a by 0.35%, b by 0.33% and c by 0.32%, and the angles too.", "The r²SCAN gap changes by +76 meV when squeezed and by −79 meV when stretched, so dE/d ln V is −3.89 eV and dE/dP is 50.0 meV per GPa.", "The gap stays direct, so the least direct gap has nearly the same slope.", "The remaining notes are on the crystal's structure and ground state.", "The crystal's relaxation moved far from the starting structure."]}, "run_times": {"this_property": ["r²SCAN relaxation in a fixed cell, 7 runs (14 atoms, 180 k-points): from 12 s (4 steps) to 91 s (6 steps) on 16 vCPUs, summing to 4.0 min.", "r²SCAN single point with band energies, 3 runs (14 atoms, 50 k-points, bands at 44 k-points): 22 to 24 s each on 4 vCPUs (Intel Xeon), summing to 69 s.", "Together these used 69 vCPU-minutes."]}}